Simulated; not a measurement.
{"formula": "AgInTeSe", "space_group": "Cc", "property": "Pockels effect", "method": {"name": "r²SCAN perturbation theory for χ⁽²⁾, the Raman tensors and the Born charges, and r²SCAN+rVV10 finite displacements for the vibrations at Γ, in a clamped cell at 0 K and at low optical frequency", "program": "The DFT code, with our own scripts for combining those by Veithen, Gonze and Ghosez's formula", "known_error": "The error of these figures isn't known, since our tests against measurement counted no such run."}, "notes": ["The values leave out spin–orbit coupling.", "The remaining notes are on the crystal's structure and ground state.", "r²SCAN+rVV10 puts Cu's and Ag's filled d levels too high, so such a compound's gap is typically 0.6 to 1.1 eV too narrow, and can close.", "With spin–orbit coupling a gap in r²SCAN+rVV10 is usually too narrow, so it needn't be nearer the real one than the gap without."], "caution": "Some of these results are doubtful; see the notes after them.", "values": {"largest_r_pm_per_V": null, "largest_n3r_pm_per_V": null, "largest_n3r_over_the_permittivity_along_the_field_pm_per_V": null}, "structure": {"cell": {"a": 8.888, "b": 8.899, "c": 7.527, "beta": 125.23}, "sites": [["Ag", "4a", 0, 0.1396, 0], ["In", "4a", 0.0198, 0.383, 0.4984], ["Te", "4a", 0.135, 0.1214, 0.7482], ["Se", "4a", 0.1362, 0.3796, 0.2495]], "relaxed_in": "r²SCAN+rVV10", "starting_structure": "a calculated one from the Open Quantum Materials Database"}, "ground_state": {"method": "r²SCAN+rVV10", "program": "dft", "energy_above_hull_meV_per_atom": 7, "magnetic_order": "none"}, "notes_on_the_results": {"notes": ["This run failed a check, so its figures are only in these notes, as calculated, and aren't given as values. In r²SCAN+rVV10 the least direct gap is only 0.44 eV, under our limit of 0.7 eV, below which a response of third order depends strongly on the gap, and may not be converged.", "The electrons' response keeps r²SCAN's own gap, which is about 0.5 eV on its k-mesh, though a mesh can miss the band edges. The cell is clamped, as above its acoustic resonances, so the part that a piezoelectric strain adds is left out.", "r in pm/V, with its electrons' and its ions' parts in brackets, and x along a, y along b and z normal to both: r₂₃ = −7.05 (−6.21, −0.83), r₄₂ = −6.99 (−5.99, −1.00), r₅₁ = +6.61 (+5.49, +1.12), r₁₃ = +6.45 (+5.73, +0.72), r₅₃ = +1.83 (+1.23, +0.60), r₃₁ = +0.97 (+1.23, −0.26), and the other independent entries are smaller.", "The largest coefficient for any polarisation of the light and direction of the field is 8.93 pm/V, for light polarised at θ = 54° from z and φ = 0° from x, and a field at θ = 50° from z and φ = 0° from x. The clamped permittivity along that field is 12.0.", "Of that coefficient, taken as positive, the electrons give +7.48 pm/V and the ions +1.45. The ions' largest parts come from the vibrations at 154 cm⁻¹ (+1.84 pm/V, with its kinetic energy 56% on Se, 26% on Ag and 11% on In), 171 cm⁻¹ (−0.75 pm/V, with 48% on Te, 36% on In and 13% on Se) and 141 cm⁻¹ (−0.60 pm/V, with 55% on Te, 34% on Se and 11% on In).", "The electrons' refractive index n at low frequency is 3.004 for light polarised at θ = 78° from z and φ = 0° from x; 3.012 along b; 3.071 at θ = 12° from z and φ = 180° from x (x lies along a, and z is normal to a and b). A field E changes the refractive index n by −n³rE/2.", "The product n³r reaches 245 pm/V, for about the same light and field as r.", "The ratio of n³r to the clamped permittivity along the field reaches 20.4 pm/V, for about the same light and field as r."]}, "run_times": {"this_property": ["r²SCAN DFPT Raman tensors and χ⁽²⁾ with their ground state (8 atoms, 48 k-points, 294-point k-mesh for the density and further k-points of its own for the field's response): 32 min on 16 vCPUs (AMD EPYC).", "r²SCAN+rVV10 finite-difference Γ-point phonons with their ground state (8 atoms, 180 k-points): 3.7 min on 16 vCPUs (AMD EPYC).", "r²SCAN DFPT permittivity and Born charges with their ground state (8 atoms, 180 k-points, further k-points of its own for the field's response): 4.6 min on 16 vCPUs (AMD EPYC).", "Together these used 11 vCPU-hours."]}}